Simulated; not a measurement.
{"property": "migration barrier of a dopant or an impurity", "host": "LaAlO3", "host_structure": "rhombohedral", "guest": "Ni", "defect": "interstitial Ni", "charge": 1, "unpaired_electrons": 1, "choice_of_charge": "A rough first look in r²SCAN tried the charges +2, +1 and 0. This one was taken as the lowest of those over part of the gap. It needn't be the stable one at a given Fermi level.", "definition": "The highest point of the lowest path that was found on which the guest can travel without end in at least one direction, counted from the defect's lowest form (a form is a relaxed local minimum), at a fixed charge and spin. As for diffusion in equilibrium, the path needn't pass through that form, though a guest that starts there has to get out of it first. The guest may take a host atom's site while that atom stays beside it (within 3.3 Å for the lowest form, unless the path has a lower one, and about 4.7 Å on the way, or 0.3 Å more in the larger cell). It leaves out the energy to form the defect, and any trapping at others.", "method": "Plane-wave PAW DFT in our DFT code, on the host's r²SCAN lattice, with the supercell fixed and all atoms free. Forms were relaxed from many starts and joined by climbing-image elastic bands, in r²SCAN at 420 eV, in 80 sites with one mean-value k-point. The search then went on from its low forms and hops in 270 sites with the Γ point. In all it took 87 relaxations and 52 bands in r²SCAN. r²SCAN's barrier is from single points on the deciding structures, at 520 eV with one mean-value k-point. HSE06's adds to each of those the change from r²SCAN to HSE06 in the 80-site cell, where both relaxed the forms and the bands. HSE06 had no search of its own. The number of unpaired electrons was held, and a path on which it changes could be lower. A charged cell has a uniform background, and no correction, which would nearly cancel in a barrier. There is no zero-point, thermal, spin–orbit or added dispersion term.", "known_errors": "Against measured barriers of interstitials, r²SCAN missed 13 in covalent semiconductors, mostly silicon, by 0.11 eV on average (at worst 0.75 too low); 5 of H, Li and He in TiO₂, SnO₂ and In₂O₃ by 0.42 eV on average (at worst 1.15 too low); and 10 loosely measured ones, most in nitrides, by 0.43 eV on average (at worst 1.15 too low). HSE06 did about as well. None was of a halogen or in HfO₂, ZrO₂ or Al₂O₃, and a measured barrier can include trapping or be along a harder direction. The search can miss a lower form or path. A second one, with other random starts and twice the effort, moved 3 of 97 barriers by over 0.1 eV. VASP, on the same structures, came within 0.02 eV of 18 r²SCAN barriers of closed-shell defects in hosts with a gap, on average, and 0.11 at worst.", "migration_barrier_eV": {"r2SCAN": 2.03, "HSE06": 1.97}, "r2SCAN_barrier_is_for_travel": "in all three dimensions, to within about 0.05 eV", "directions": {"about": "These are r²SCAN's as relaxed, and those by extent count from form A. Directions and planes are in the conventional cell, and stand for their equivalents, which together may span more dimensions than one path does. All but the lowest had a lighter search, and so are upper bounds.", "r2SCAN_barriers_by_extent_of_travel_eV": {"along [2 1 1]": 2.04, "in all three dimensions": 2.05}}, "path": {"about": "Structures and energies here are r²SCAN's as relaxed, before the final single points, and energies count from form A. A letter stands for all of a form's copies by symmetry, and a hop may be taken either way. Up to five of the lowest forms are listed, with those on the path. Other atoms than those named may lie well off their sites.", "forms": {"A": {"r2SCAN_energy_eV": 0.0, "is": "Ni between the sites. Nearest to the guest are 4 O at 1.95 to 1.97 Å and 2 La at 2.37 Å."}}, "hops": [{"hop": 1, "between": ["A", "A"], "largest_moves": "Ni by 2.7 Å", "r2SCAN_energies_along_it_eV": [0.0, 0.05, 0.09, 0.4, 1.78, 2.04, 1.83, 0.51, 0.05, 0.0], "is_the_highest": true, "its_moments_or_occupations_change_on_the_way": true}], "a_sequence_of_hops_that_repeats": [1], "at_the_highest_saddle": "Nearest to the guest are 3 O at 1.80 to 1.89 Å, 1 Al at 2.12 Å and 1 La at 2.20 Å."}, "r2SCAN_as_relaxed_by_sites_in_the_supercell_eV": {"80": 2.06, "270": 2.04, "80, for the larger cell's form and saddle": 2.06}, "structures": {"about": "The cells are the host's r²SCAN ones. The atoms are those within 4.5 Å of the guest, in Å from it, as r²SCAN relaxed them. The saddle needn't lie beside the lowest form.", "space_group": "R-3c (167)", "conventional_cell_ang": [[5.368, 0.0, 0.0], [-2.684, 4.649, 0.0], [0.0, 0.0, 13.11]], "supercell_ang": [[-8.052, -4.649, 13.11], [-8.052, 4.649, -13.11], [0.0, -9.297, -13.11]], "lowest_form": ["Ni 0.00 0.00 0.00", "O -0.09 -1.54 -1.19", "O 0.09 1.54 1.19", "O -1.48 -0.75 1.06", "O 1.48 0.75 -1.06", "La 1.67 -0.98 1.36", "La -1.67 0.98 -1.36", "Al 1.35 -0.78 -2.21", "Al -1.35 0.79 2.21", "Al 1.35 2.35 0.00", "Al -1.36 -2.35 0.00", "O 0.11 -2.96 1.11", "O -0.11 2.96 -1.11", "O -0.06 -0.17 3.28", "O 0.06 0.17 -3.29", "O 2.61 -1.70 -1.07", "O -2.61 1.71 1.07", "O 2.79 1.68 1.10", "O -2.79 -1.68 -1.10", "O 4.02 -0.75 1.07", "O 2.66 0.08 3.29", "O 1.23 -2.28 -3.34", "O -4.02 0.75 -1.07", "O -1.23 2.28 3.34", "O -2.66 -0.08 -3.29", "O -1.24 -3.92 -1.03", "O 1.24 3.92 1.03", "La 1.34 -3.87 -1.09", "La -1.34 -2.33 3.28", "La 1.34 2.33 -3.28", "La -1.34 3.88 1.09", "La 1.35 2.32 3.29", "La 4.03 0.77 -1.09", "La -1.35 -2.32 -3.29", "O -2.77 0.08 3.22", "O 2.77 -0.08 -3.22", "La -4.04 -0.77 1.09", "O -2.59 -3.18 1.15", "O 2.59 3.18 -1.15", "O 1.50 -2.39 3.37", "O -1.50 2.39 -3.37", "O 2.81 -3.19 1.18", "O -2.81 3.19 -1.18"], "highest_saddle": ["Ni 0.00 0.00 0.00", "O 1.55 -0.81 -0.44", "O -0.48 -0.07 1.82", "O -1.56 -0.90 -0.60", "Al -0.31 -1.96 0.74", "La -0.26 2.07 -0.71", "O 1.07 2.27 1.49", "O 1.09 0.90 -2.61", "Al 2.56 0.09 -1.68", "La 2.56 0.06 1.69", "O 1.02 -2.33 1.83", "La -0.19 -1.51 -2.75", "O -0.01 -3.12 -0.54", "Al -0.21 1.61 2.74", "O 2.67 1.65 -0.59", "O -2.74 1.63 -0.57", "O -1.58 0.77 -2.81", "Al -2.89 0.07 -1.63", "La -2.93 0.05 1.65", "O -1.60 2.43 1.73", "O -1.70 -2.54 1.54", "O 2.35 -1.48 -2.77", "O 1.20 0.78 3.72", "La 2.53 -3.08 -0.56", "Al 2.50 3.14 0.55", "O 4.04 -0.70 -0.72", "Al -0.19 1.60 -3.84", "La -0.21 -1.52 3.91", "O 1.22 3.98 -0.68", "O -4.17 -0.65 -0.42", "O -0.37 3.24 -2.78", "La -2.96 -3.11 -0.57", "Al -2.92 3.16 0.56", "O -3.04 -1.50 -2.71", "O -1.49 0.94 3.99", "O -1.50 4.09 -0.44"]}, "warnings_in_any_run_including_those_set_aside": {"cutoff_below_recommended": "The cutoff of 420 eV is below the recommended 500 eV.", "changed_orbitals": "An atom's p, d or f electrons moved to other orbitals or atoms between two SCF runs.", "lost_moment": "An atom or the cell lost its initial magnetic moment.", "changed_spin": "The magnetic moment of an atom or the cell changed by 0.2 Bohr magnetons between two SCF runs.", "neb_electronic_states": "The barrier may be based on energies from two different electronic states.", "neb_end_point": "The last end point is at least 0.042 eV higher than another geometry on the same side of the energy maximum, so the barrier from this end point is underestimated."}, "run_times": ["a first look at one charge, with several r²SCAN relaxations side by side, in our DFT code (81 atoms): 359 s on 16 vCPUs (AMD EPYC).", "a stretch of the search, which is many r²SCAN relaxations and elastic bands, in our DFT code, 3 runs (81 to 271 atoms): 2,284 to 6,895 s each on 16 vCPUs (AMD EPYC).", "a stretch of the search, which is many r²SCAN relaxations and elastic bands, in our DFT code (81 atoms): 4,101 s on 32 vCPUs (AMD EPYC).", "r²SCAN single point, in our DFT code, 2 runs (81 atoms): 19 to 25 s each on 16 vCPUs (AMD EPYC).", "r²SCAN single point, at the higher cutoff and on the finer mesh, in our DFT code, 4 runs (271 atoms): 186 to 232 s each on 16 vCPUs (AMD EPYC).", "relaxations in r²SCAN and then in HSE06, in our DFT code (81 atoms): 137 s on 16 vCPUs (AMD EPYC).", "elastic bands in r²SCAN and then in HSE06, with their ends' relaxations, in our DFT code, 3 runs (81 atoms): 1,295 to 1,504 s each on 16 vCPUs (AMD EPYC).", "HSE06 single point, in our DFT code (81 atoms): 120 s on 16 vCPUs (AMD EPYC)."]}